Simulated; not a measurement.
{"formula": "Rh2SiSb", "space_group": "Pmn2_1", "property": "orbital make-up of the electronic states", "method": {"name": "r²SCAN, with Löwdin's projections of the states", "program": "our DFT code", "known_error": "In our tests on 61 crystals, our DFT code and VASP agreed within 0.05 eV on a centre and 1 point on a share nine times in ten, but another choice of orbitals often changes a share by 10 to 60% of itself, and typically moves a centre by 0.1 eV, or by 0.3 for an early metal's d and 0.7 for a metal's p."}, "notes": ["Our DFT code projects the states on free atoms' orbitals, made orthogonal by Löwdin's method, and our own script averages over energy, so counts and shares are approximate.", "A shell's centre is the mean energy of the middle 80% of its filled states, over all its element's atoms, and its marks are the means around their 10% and 90% points. Its count includes its share of the bonds, so a formally empty shell has one too.", "Energies are from the Fermi level, and states are counted down to −12 eV, or −17 for Si 3p, Sb 5s and Sb 5p. A shell may have gaps between its marks, so its centre is a mean and needn't be a level. Weight in a distant band can pull a mark far out, and the centre too.", "Densities of states are of both spins, and are converged to about 5%, except beside narrow peaks and in dips. Those at the Fermi level are averaged over about 0.1 eV, so beside a steep edge they take in its tail.", "The rest of the states lies in shells that aren't named, such as most elements' outer s, or in no orbital, as between the atoms. Most metals' empty p shells aren't projected on, so their neighbours' counts and shares take in part of that weight.", "These states are calculated without spin–orbit coupling, which would split Sb 5p."], "values": {"filled_shells": {"Rh 4d": {"electrons_per_atom": 8.4, "centre_eV": -3.08, "lower_mark_eV": -5.5, "upper_mark_eV": -1.2}, "Si 3p": {"electrons_per_atom": 2.6, "centre_eV": -3.93, "lower_mark_eV": -7.2, "upper_mark_eV": -1.1}, "Sb 5s": {"electrons_per_atom": 1.5, "centre_eV": -10.37, "lower_mark_eV": -12.1, "upper_mark_eV": -4.8}, "Sb 5p": {"electrons_per_atom": 3.1, "centre_eV": -4.4, "lower_mark_eV": -7.4, "upper_mark_eV": -1.2}}, "states_at_the_fermi_level_per_eV_per_atom": 0.21, "mean_states_per_eV_per_atom_in_ranges_from_the_fermi_level": {"−1.5 to 0 eV": 0.56, "−0.3 to 0 eV": 0.18, "0 to 0.3 eV": 0.26, "0 to 1.5 eV": 0.32}, "shares_at_the_fermi_level_percent": {"Rh 4d": 57, "Sb 5p": 19, "Si 3p": 13, "Sb 5s": 3, "the rest": 8}, "states_at_the_fermi_level_per_eV_per_atom_of_its_element": {"Rh 4d": 0.24, "Si 3p": 0.11, "Sb 5s": 0.024, "Sb 5p": 0.16}}, "structure": {"cell": {"a": 3.627, "b": 5.701, "c": 6.279}, "sites": [["Rh", "2a", 0, 0.2307, 0], ["Rh", "2a", 0, 0.7639, 0.1085], ["Si", "2a", 0, 0.0518, 0.3931], ["Sb", "2a", 0, 0.567, 0.7276]], "relaxed_in": "r²SCAN", "starting_structure": "a calculated one from the Open Quantum Materials Database"}, "ground_state": {"method": "r²SCAN", "program": "our DFT code", "energy_above_hull_meV_per_atom": 93, "magnetic_order": "none"}, "notes_on_the_results": {"notes": ["Within 1.5 eV of the Fermi level the density of states, per eV and atom and averaged over about 0.1 eV, is highest (1.29) at the lower end of that range. Within 1.5 eV of the Fermi level it is lowest (0.17) at −0.20 eV."]}, "run_times": {"this_property": ["Our DFT code, r²SCAN single point with density of states (8 atoms, 360 k-points, 2,376-point k-mesh for the density of states): 52 s on 16 vCPUs (Intel Xeon)."]}}